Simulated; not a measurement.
{"formula": "Li2Te", "space_group": "Fm-3m", "property": "an error bar on a formation energy", "method": {"name": "BEEF-vdW's ensemble, starting from the crystal as relaxed in r²SCAN", "program": "VASP 6.6.1", "settings": {"compare": "elements"}, "run_in": "BEEF-vdW", "as_run": ["Energies in BEEF-vdW, by VASP. Each spread is one standard deviation over its ensemble of functionals, with the structures and densities held.", "The crystal was relaxed again in BEEF-vdW, and its volume grew by 1.1%."], "by_quantity": ["formation energy: BEEF-vdW, with its ensemble's spread"], "in_general": "The crystal, its elements and competing phases are relaxed in BEEF-vdW, a trained functional with an ensemble of variants (Wellendorff et al., 2012). Of our 124 nonmagnetic compounds, 65% had a measured enthalpy within one spread. BEEF-vdW's formation enthalpies were 0.18 eV per atom too shallow for insulators, 0.12 for carbides, nitrides and borides, and about right for intermetallics. The spread misses errors that all variants share, as in NiO. VASP gives the energies, their parts, forces and stresses, and ASE makes the ensemble's members from the parts. Our own scripts step the structures to their minima, take differences between phases, and work out the members' spread and shares."}, "notes": ["Energies in BEEF-vdW, by VASP. Each spread is one standard deviation over its ensemble of functionals, with the structures and densities held.", "It wasn't set against any competing phase."], "structure": {"cell": {"a": 6.512}, "sites": [["Li", "8c", 0.25, 0.25, 0.25], ["Te", "4a", 0, 0, 0]], "relaxed_in": "r²SCAN", "starting_structure": "a measured one from the Crystallography Open Database"}, "values": {"formation_energy_in_BEEF-vdW_in_eV_per_atom": -1.049, "spread_of_the_formation_energy_over_BEEF-vdW's_ensemble_in_eV_per_atom": 0.109}, "notes_on_the_results": {"notes": ["The crystal was relaxed again in BEEF-vdW, and its volume grew by 1.1%.", "Formation energy: −1.049 eV per atom, with a spread of 0.109, from bcc Li (space group Im-3m) and trigonal Te (space group P3_121)."], "on_the_method": {"uncertainty_of_the_calculation": {"formation energy": "0.11 eV per atom"}}}, "run_times": {"this_calculation": ["VASP, BEEF-vdW single point, 2 runs (3 atoms): 10 s (4×4×4 k-mesh, light settings) and 16 s (7×7×7 k-mesh) on 16 vCPUs (Intel Xeon).", "The learned potential PET-OMat, finite-difference Hessian to precondition DFT's relaxation (3 atoms): 12 s on 4 vCPUs (AMD EPYC).", "VASP, BEEF-vdW relaxation (3 atoms, 4×4×4 k-mesh, 3 steps): 29 s on 16 vCPUs (Intel Xeon).", "VASP, BEEF-vdW single point with its error ensemble, 3 runs: from 11 s (1 atom, 18×18×18 k-mesh) to 15 s (3 atoms, 7×7×7 k-mesh) on 16 vCPUs (AMD EPYC), summing to 39 s.", "Together these used 26 vCPU-minutes."]}}